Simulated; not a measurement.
{"material": "amorphous Ni₆₇W₁₇Zr₁₆", "nominal_atomic_percent": {"Ni": 67.0, "W": 17.0, "Zr": 16.0}, "how_its_cells_were_made": "The learned potential PET-MAD-S 1.6 cooled 6 melts of about 100 atoms (starting temperature 2000 to 2400 K) at 16 to 19 K/ps, with its pressure corrected to DFT's, to 45% of their starting temperature, and then to 300 K in a few ps. VASP, in r²SCAN at one k-point, without spin, then relaxed each glass's atoms and volume at 0 K. So fast a quench leaves more disorder than a real glass has, and the composition may really crystallise or unmix.", "cell": "Number 1 of 6. One cell's values scatter about the glass's.", "atoms_in_the_cell": {"Ni": 67, "W": 17, "Zr": 16}, "structure": {"method": "A learned potential's quench, relaxed in r²SCAN by VASP.", "cubic_cell_side_angstrom": 10.982, "positions_angstrom": {"Ni": [[9.23, 3.65, 6.55], [10.08, 4.12, 0.41], [3.45, 3.92, 8.9], [10.65, 6.28, 10.22], [8.33, 6.92, 3.91], [9.03, 1.82, 8.29], [4.37, 5.16, 5.07], [10.85, 0.48, 4.98], [8.38, 3.73, 2.09], [0.21, 10.04, 6.88], [4.72, 8.8, 2.9], [2.77, 0.76, 6.67], [6.61, 0.53, 4.61], [0.98, 9.96, 0.18], [1.66, 10.96, 8.73], [5.17, 5.28, 0.87], [2.16, 6.04, 4.07], [7.47, 4.69, 10.97], [5.61, 3.07, 9.86], [7.86, 8.82, 0.45], [5.34, 0.31, 6.68], [4.42, 4.02, 2.78], [6.75, 1.18, 8.82], [3.5, 5.79, 10.24], [5.72, 9.29, 5.42], [3.17, 9.65, 10.19], [4.26, 6.43, 2.92], [8.04, 10.17, 9.37], [7.72, 8.15, 6.0], [7.79, 1.33, 2.21], [6.04, 7.06, 4.44], [4.68, 0.95, 10.9], [10.16, 8.57, 10.56], [0.47, 6.81, 1.36], [6.55, 2.87, 3.69], [2.35, 3.69, 3.81], [0.6, 6.39, 7.97], [0.86, 4.1, 7.94], [9.42, 10.94, 3.15], [10.04, 2.06, 1.73], [2.05, 1.46, 4.55], [1.28, 8.68, 8.5], [6.43, 7.37, 2.0], [5.06, 3.77, 7.18], [8.32, 6.95, 9.85], [7.33, 3.53, 8.31], [1.7, 9.92, 5.04], [6.98, 0.23, 0.27], [3.25, 10.29, 1.51], [2.68, 3.34, 6.53], [4.42, 7.79, 9.22], [5.41, 7.09, 6.79], [9.19, 4.72, 4.1], [10.31, 10.68, 9.09], [7.8, 6.31, 7.58], [9.67, 6.4, 5.97], [0.19, 2.63, 3.7], [1.94, 2.27, 8.73], [6.2, 7.15, 10.74], [0.25, 4.73, 2.56], [3.88, 7.57, 0.82], [6.99, 2.2, 6.44], [1.32, 2.89, 1.42], [10.8, 6.76, 3.77], [5.38, 10.29, 9.13], [10.28, 8.89, 2.06], [3.59, 3.35, 0.35]], "W": [[8.28, 2.33, 10.7], [1.35, 4.43, 10.32], [2.5, 5.3, 1.57], [1.23, 7.7, 5.91], [6.59, 5.16, 2.86], [6.02, 2.8, 1.22], [1.8, 7.45, 10.43], [5.41, 9.37, 0.44], [5.47, 0.35, 2.44], [6.73, 8.38, 8.42], [3.69, 7.72, 5.03], [2.31, 1.07, 10.86], [9.39, 10.79, 0.63], [3.43, 1.8, 2.34], [4.26, 1.58, 8.44], [10.86, 1.81, 10.35], [3.84, 10.6, 4.35]], "Zr": [[7.41, 9.38, 3.08], [8.83, 2.15, 4.53], [7.03, 4.87, 5.74], [9.73, 8.17, 8.01], [3.54, 9.42, 7.4], [1.95, 8.32, 2.72], [8.13, 10.73, 6.79], [4.55, 2.36, 5.13], [0.21, 1.71, 7.04], [8.94, 6.48, 1.44], [10.0, 8.96, 4.74], [9.48, 4.65, 8.85], [5.82, 5.48, 8.99], [0.88, 0.27, 2.51], [0.48, 4.65, 5.44], [3.04, 5.97, 7.43]]}}, "density": {"method": "The volume that VASP's r²SCAN gave after the learned potential's quench.", "known_error": "Against 31 measured amorphous metals it was 3% high on average, and its root-mean-square error in a change was 9%.", "g_per_cm3": 10.7}, "resistivity": {"method": "Calculated by the Kubo–Greenwood formula, in r²SCAN without spin, by our plane-wave PAW DFT code, at 500 eV on a shifted 3×3×3 mesh. The formula's delta function is broadened to a half-width of 0.1 eV at 1/e of its height. The conductivity is averaged over the axes. The structure is VASP's relaxed one, with no thermal motion, so the temperature enters only by the Fermi function. Spin–orbit coupling, localisation beyond the cell, and a real sample's impurities, voids and surfaces are left out.", "known_error": "It narrowly missed our bar on 93 measured amorphous metals with under 40% of Mn, Fe and Co. It was about 10% low on average, and the root-mean-square error of the logarithm was 26% (32% among films), against 53% for one constant. By a split made afterwards, the 71 that are based on transition metals give 21% against 28%, with 83% of clearly different pairs in the right order, where our bar is 85%. All ten that measure over 300 µΩ cm came out at 0.4 to 0.7 of that. Only one of the 93 held nitrogen, and none was a boride or phosphide of an early transition metal.", "cautions": ["Some of these results are doubtful; see the notes after them."], "at_300_k_microohm_cm": 160.0, "at_other_broadenings_microohm_cm": {"0.05 eV": 168.0, "0.2 eV": 155.0, "0.4 eV": 149.0}, "notes_on_the_results": {"cautions": ["In this cell, the program found no broadening at which the conductivity is level at 300 K.", "Among the checked alloys that were calculated at 100 to 200 µΩ cm, one constant did as well as this method (22%), so a small difference from another such alloy may not be real."]}}, "density_of_states": {"method": "Our sums over the same levels, in r²SCAN without spin, by our plane-wave PAW DFT code, each broadened by exp(−x²/s²) with s = 0.15 eV, and counting both spins.", "known_error": "It wasn't checked against measurements. A measured Sommerfeld coefficient is larger than the bare one, by the electrons' coupling to vibrations and spins.", "at_the_fermi_level_per_ev_and_atom": 0.8}, "run_times": ["r²SCAN ground state and Kubo–Greenwood sums in our DFT code (100 atoms): 285 s on 16 vCPUs (AMD EPYC)."]}